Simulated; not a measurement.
{"formula": "Y3Pd4Sn", "space_group": "Pm", "property": "optical response and colour of a metal", "method": {"name": "r²SCAN", "program": "dft", "known_error": "In our tests on 21 metals, its reflectance near 633 nm missed the measured one by 4 percentage points in the median, but by 19 to 28 in copper, TiN and AuAl₂, and in an earlier test by 38 in VN."}, "notes": ["The spectrum is that of independent particles, without local fields or spin–orbit coupling. The free electrons' damping isn't calculated, but taken as 0.1 eV. The transitions between bands are smeared by 0.1 eV, and their lifetimes, which would smooth peaks and dips, are left out.", "A reflectance is a flat surface's at normal incidence, and the colour is that of its mirror reflection in daylight. They and ε are means over polarisations. The film is free-standing and has that mean ε, and the sunlight is AM1.5G. The sphere is far smaller than the wavelength, and a value for a range is a mean over photon energy.", "The lowest plasmon is taken as the first energy at which ε₁ rises through zero with an ε₂ under 2, or under 5 if that zero is sharp. The strongest peak of energy loss can lie far higher. Over 8 eV ε₁ often grazes zero, so the plasmon can be many eV wide, and another zero could have counted. Its energy hasn't been tested against measurement."], "values": {"unscreened_plasma_energy_of_free_electrons_eV": 3.39, "least_unscreened_plasma_energy_over_polarisations_eV": 2.73, "polarisation_of_plasmon_and_onset": "in the direction in which the crystal conducts best", "lowest_plasmon_eV": 11.26, "interband_onset_eV": null, "reflectance_percent": {"450 nm": 43, "550 nm": 50, "633 nm": 55, "650 nm": 55}, "permittivity_at_633_nm": {"ε1": -3.9, "ε2": 16}, "interband_ε2": {"0.5 eV": 74, "0.75 eV": 47, "1 eV": 35, "1.25 eV": 26, "1.5 eV": 21, "2 eV": 15, "3 eV": 10, "5 eV": 7.0}, "plasmonic_quality_−ε1/ε2_at_633_nm": 0.24, "colour_CIELAB": {"L*": 76, "a*": 3, "b*": 8, "C*": 8}, "sunlight_absorbed_by_an_opaque_piece_percent": 43, "daylight_through_a_10_nm_film_percent": 34, "width_of_hyperbolic_range_eV": 0.0, "absorption_of_a_small_sphere_in_water_um2_per_um3": {"400 to 700 nm": 20, "700 to 1350 nm": 6.1}, "mean_interband_ε2_from_800_to_2500_nm": 38}, "structure": {"cell": {"a": 5.441, "b": 4.528, "c": 6.857, "beta": 90.93}, "sites": [["Y", "1a", 0, 0, 0], ["Y", "1a", 0.2121, 0, 0.4966], ["Y", "1b", 0.5049, 0.5, 0.866], ["Pd", "1a", 0.5217, 0, 0.1591], ["Pd", "1a", 0.7061, 0, 0.6182], ["Pd", "1b", 0.005, 0.5, 0.7106], ["Pd", "1b", 0.2096, 0.5, 0.227], ["Sn", "1b", 0.7208, 0.5, 0.352]], "relaxed_in": "r²SCAN", "starting_structure": "a calculated one from the Open Quantum Materials Database"}, "ground_state": {"method": "r²SCAN", "program": "dft", "energy_above_hull_meV_per_atom": 86, "magnetic_order": "none"}, "notes_on_the_results": {"notes": ["The free electrons' plasma energy is 3.39 eV (3.8 at 19° from c, 3.6 along b and 2.7 at 18° from a). The plasmon is given for light polarised in the direction in which the crystal conducts best. That polarisation's ε₁ first rises through zero at 2.96 eV, but with an ε₂ of 9.8 that is too damped to count as a plasmon. The lowest zero that is sharp, or has little loss, is the plasmon at 11.26 eV.", "For light polarised in the direction in which the crystal conducts best, the ε₂ of the transitions between bands is already over 1 at 0.3 eV, the lowest energy that is looked at, so no onset is given. A clear window, in which it stays under 1 just above the plasmon, is looked for only where the plasmon lies under 5 eV.", "At 633 nm, depending on the polarisation, the reflectance runs from 50 to 59%, a contrast of 9 points.", "The absorption of a small sphere of it in water has no strong, clear peak between 0.5 and 5 eV, but rises to 71 μm² per μm³ by 5 eV. The sphere's plasmon needs ε₁ near −3.5 and a small ε₂.", "From 2.31 eV to 3.71 eV, ε₁ is negative for one polarisation and positive for another, and that is the widest of several such stretches. But to count as hyperbolic it has to be larger in size than ε₂ in both, and no such range is 0.05 eV wide. Within that stretch it comes nearest at 2.43 eV, where ε is −2.4 + 11i at 33° from a and 2.0 + 9.0i along b."]}, "run_times": {"this_property": ["r²SCAN single point with independent-particle optics (8 atoms, 360 k-points, 180-point k-mesh for the optics, 145 bands, k·p interpolation between the k-points): 2.7 min on 4 vCPUs (Intel Xeon)."]}}